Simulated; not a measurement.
{"formula": "VS", "space_group": "P-6m2", "property": "magnetic moments under pressure", "method": {"name": "r²SCAN, from cells of slightly less and more volume with the shape and atoms relaxed, at 0 K", "program": "dft", "known_error": "In our tests of r²SCAN on three strongly magnetic metals, the net moment's fall with pressure was within 12% of the measured one in two of them, but three times too small in YFe₂, and in 29 crystals whose d ln m/d ln V was 1 or more, another meta-GGA found no magnetic order in half, and typically differed by a factor of two in the rest."}, "notes": ["The remaining notes are on the crystal's structure and ground state.", "Without a U, r²SCAN can turn an insulating sulfide or selenide with moments into a metal, as r²SCAN did GaV₄S₈ in our tests, though most such metals had no gap in HSE06 either."], "caution": "The crystal's structure or ground state is in some doubt; see the notes after the results.", "values": {"log_moment_slope_with_log_volume": 11.5, "hydrostatic_bulk_modulus_GPa": 127}, "structure": {"cell": {"a": 3.154, "c": 3.081}, "sites": [["V", "1a", 0, 0, 0], ["S", "1d", "1/3", "2/3", 0.5]], "relaxed_in": "r²SCAN", "starting_structure": "a calculated one from the Open Quantum Materials Database"}, "ground_state": {"method": "r²SCAN", "program": "dft", "energy_above_hull_meV_per_atom": 312, "magnetic_order": "antiferromagnetic"}, "notes_on_the_results": {"notes": ["With 2% less and more volume (steps of 0.02 in ln V), and the shape and atoms relaxed, in the same magnetic order, the pressure changes by +2.82 and −2.24 GPa, which is a bulk modulus of 127 GPa. Each 1% of volume changes a by 0.37% and c by 0.26%.", "The integral of the spin density's size, which is 0.39 μB per atom, changes by −21.43% when squeezed and by +24.74% when stretched, so d ln m/d ln V is 11.54.", "The remaining notes are on the crystal's structure and ground state.", "The crystal lies 312 meV per atom above another structure of this formula, one from the Materials Project in space group P6_3/mmc.", "Another structure of this formula, one from the Materials Project in space group Cmcm, lies 312 meV per atom below the crystal.", "DFT often gives a metal weak moments that the real one lacks, so this one's may not be real.", "In its magnetic order, a distortion strains the crystal by up to 0.6%, which is averaged out in the structure that is given."]}, "run_times": {"this_property": ["r²SCAN relaxation in a fixed cell, 7 runs (4 atoms, 3,960 k-points, spin-polarised): from 11 s (1 step) to 25 s (3 steps) on 16 vCPUs, summing to 2.1 min."]}}